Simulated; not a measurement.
{"series": "Binding of C₂H₄NO₂⁻, to give Sc(III) with n × glycinate, at a net charge of +3 − n", "what_changes": "the number of ligands, n", "about": "These values are gathered from the members' own records, and the series may have further members that aren't given here. A pair of members is compared in the methods that have both. The methods disagree on it if two put it in opposite orders, each by more than any stated margin, and it's otherwise too close to tell if one is within that margin. Signs are counted likewise. A percentage is null where the mean size is within the margin. Agreement between methods doesn't show that they're right.", "quantities": [{"quantity": "log₁₀ K of binding, with 12 outer waters", "methods_and_checks": ["Single points in def2-TZVPD and SMD water, with any CCSD(T) in a local approximation (DLPNO) and near its basis limit, on B3LYP-D4's structures and vibrations of the lowest forms that a learned potential proposed, at 25 °C. Any CCSD(T) has ωB97M-V's outer waters. All methods share their arrangements, which scatter by about 6 kJ/mol a solute, so small differences between members may be chance. Against 553 binding constants that were measured, or follow from measured constants, ωB97M-V's values with 12 outer waters were 2.5 powers of ten off on average (50% of their mean size), with a mean error of +1.8. The other methods' average misses were: PBE0-D3(BJ) 3.3, r²SCAN-D4 2.9, CCSD(T) 2.5 (on 131). Between like-charged cases that differ only in the ion or the ligand, the 2741 changes were off by 67% of their measured mean size, and 92% of the 1754 of a power of ten or more had the right sign. Within one oxidation state, the 2708 changes were off by 67% of their measured mean size, and 92% of the 1736 of a power of ten or more had the right sign. The check of ωB97M-V, whose marks were 2 powers of ten, 50% and 85%, was missed."], "members": [{"member": "n = 1", "note": "[Sc(H₂O)₇]³⁺ + C₂H₄NO₂⁻ ⇌ [Sc(C₂H₅NO₂)(OH)(H₂O)₄]²⁺ + 2 H₂O.", "ωB97M-V": 8.0, "PBE0-D3(BJ)": 8.6, "r²SCAN-D4": 8.5, "CCSD(T)": 8.8}, {"member": "n = 2", "note": "[Sc(C₂H₅NO₂)(OH)(H₂O)₄]²⁺ + C₂H₄NO₂⁻ ⇌ [Sc(C₂H₄NO₂)₂(H₂O)₃]⁺ + 2 H₂O.", "ωB97M-V": 6.0, "PBE0-D3(BJ)": 7.2, "r²SCAN-D4": 4.3}], "agreement": {"margin": 0.5, "all methods": {"on_each_member's_sign": {"agree": 2, "disagree": 0}, "on_each_pair's_order": {"agree": 1, "disagree": 0}}, "PBE0-D3(BJ) against ωB97M-V": {"on_each_member's_sign": {"agree": 2, "disagree": 0}, "on_each_pair's_order": {"agree": 1, "disagree": 0}, "mean_difference": 0.9, "mean_absolute_difference_as_percent_of_the_mean_size": 12.9, "mean_absolute_difference_in_changes_between_members_as_percent_of_their_mean_size": 30.0}, "r²SCAN-D4 against ωB97M-V": {"on_each_member's_sign": {"agree": 2, "disagree": 0}, "on_each_pair's_order": {"agree": 1, "disagree": 0}, "mean_difference": -0.6, "mean_absolute_difference_as_percent_of_the_mean_size": 15.7, "mean_absolute_difference_in_changes_between_members_as_percent_of_their_mean_size": 110.0}}}, {"quantity": "log₁₀ K of binding, with no outer waters", "methods_and_checks": ["Single points in def2-TZVPD and SMD water, with any CCSD(T) in a local approximation (DLPNO) and near its basis limit, on B3LYP-D4's structures and vibrations of the lowest forms that a learned potential proposed, at 25 °C. Each species' form was chosen by ωB97M-V, allowing for outer waters, and so needn't be its lowest without them, or in another method. Against 553 binding constants that were measured, or follow from measured constants, ωB97M-V's values with no outer waters were 9.3 powers of ten off on average (185% of their mean size), with a mean error of +9.3. The other methods' average misses were: PBE0-D3(BJ) 10.0, r²SCAN-D4 10.1, LC-ωPBE-D3(BJ) 10.4, CCSD(T) 9.1 (on 188). Between like-charged cases that differ only in the ion or the ligand, the 2741 changes were off by 121% of their measured mean size, and 93% of the 1754 of a power of ten or more had the right sign. Within one oxidation state, the 2708 changes were off by 120% of their measured mean size, and 93% of the 1736 of a power of ten or more had the right sign. The check of ωB97M-V, whose marks were 2 powers of ten, 50% and 85%, was missed."], "members": [{"member": "n = 1", "note": "[Sc(H₂O)₇]³⁺ + C₂H₄NO₂⁻ ⇌ [Sc(C₂H₅NO₂)(OH)(H₂O)₄]²⁺ + 2 H₂O.", "ωB97M-V": 17.5, "PBE0-D3(BJ)": 18.2, "r²SCAN-D4": 19.2, "LC-ωPBE-D3(BJ)": 18.5, "CCSD(T)": 18.4}, {"member": "n = 2", "note": "[Sc(C₂H₅NO₂)(OH)(H₂O)₄]²⁺ + C₂H₄NO₂⁻ ⇌ [Sc(C₂H₄NO₂)₂(H₂O)₃]⁺ + 2 H₂O.", "ωB97M-V": 11.7, "PBE0-D3(BJ)": 12.9, "r²SCAN-D4": 10.5, "LC-ωPBE-D3(BJ)": 13.4}], "agreement": {"margin": 0.5, "all methods": {"on_each_member's_sign": {"agree": 2, "disagree": 0}, "on_each_pair's_order": {"agree": 1, "disagree": 0}}, "PBE0-D3(BJ) against ωB97M-V": {"on_each_member's_sign": {"agree": 2, "disagree": 0}, "on_each_pair's_order": {"agree": 1, "disagree": 0}, "mean_difference": 0.95, "mean_absolute_difference_as_percent_of_the_mean_size": 6.5, "mean_absolute_difference_in_changes_between_members_as_percent_of_their_mean_size": 8.6}, "r²SCAN-D4 against ωB97M-V": {"on_each_member's_sign": {"agree": 2, "disagree": 0}, "on_each_pair's_order": {"agree": 1, "disagree": 0}, "mean_difference": 0.25, "mean_absolute_difference_as_percent_of_the_mean_size": 9.9, "mean_absolute_difference_in_changes_between_members_as_percent_of_their_mean_size": 50.0}, "LC-ωPBE-D3(BJ) against ωB97M-V": {"on_each_member's_sign": {"agree": 2, "disagree": 0}, "on_each_pair's_order": {"agree": 1, "disagree": 0}, "mean_difference": 1.35, "mean_absolute_difference_as_percent_of_the_mean_size": 9.2, "mean_absolute_difference_in_changes_between_members_as_percent_of_their_mean_size": 12.1}}}, {"quantity": "the product's shortest bond from the centre to that ligand, in Å", "methods_and_checks": ["B3LYP-D4 in C-PCM water, with no outer waters. Each species' form was chosen by ωB97M-V, allowing for outer waters, and so needn't be its lowest without them, or in another method."], "members": [{"member": "n = 1", "note": "In [Sc(C₂H₅NO₂)(OH)(H₂O)₄]²⁺.", "B3LYP-D4": 2.259}, {"member": "n = 2", "note": "In [Sc(C₂H₄NO₂)₂(H₂O)₃]⁺.", "B3LYP-D4": 2.086}]}]}